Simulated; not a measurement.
{"step": "acac* + CH3OH* → Hacac* + CH3O*", "abbreviations": {"Hacac": "acetylacetone (enol), C5H8O2", "acac": "acetylacetonate, C5H7O2"}, "face": "Rh(111)", "about": "Part of a network of reactions for the thermal atomic layer deposition of Rh on itself. The slab was cut from the crystal at rev-vdW-DF2's lattice (a = 3.811 Å), and is 6.6 Å thick, with its lowest 50% of atoms held. In rev-vdW-DF2's tests of this slab with Cl, CO and an adatom, a finer k-mesh than the energies' moved an energy of adsorption by up to 0.01 eV (0.6%), a wider cell (where the site was the same) by 0.04 eV (2.1%), and more held layers by 0.06 eV (3.0%), where the percentages are of those energies' mean size. The clean slab has no moment in rev-vdW-DF2, but r²SCAN+rVV10 has a magnetic state that is 3 meV an atom lower, which isn't used.", "method": "Plane-wave PAW DFT in our DFT code. rev-vdW-DF2 made the structures and vibrations, from starts that learned potentials proposed, and r²SCAN+rVV10, optB88-vdW and RPBE are single points on those structures. optB88-vdW is close kin to rev-vdW-DF2, so their agreement shows little, and RPBE has no dispersion, so it binds large fragments too weakly. A star marks what is adsorbed. Each fragment is alone in its cell on a clean face, where a film that grows is crowded and rough. Energies are electronic, with no zero-point energy unless they say so. The slab is Rh64, with its lowest 32 atoms held, in a cell of 1.01 nm² by 25 Å, with a dipole correction. Its k-mesh is 2×2 shifted for structures and 3×3 shifted for energies, which are extrapolated from a Gaussian smearing of 0.2 eV. Each energy had a search for lower electronic states. rev-vdW-DF2's also tested for a magnet, and the other methods have spin only where it found one. Wavenumbers are with the slab held still, so by the reduced mass the stretch of a bond to one of its atoms is too low, by up to about half where that atom is much the lighter. Reactants and products are each at their lowest found, and apart, from runs that aren't among those timed here. Atoms count as bonded within 1.22 times the sum of their covalent radii plus 0.1 Å, and hollows of different stacking aren't told apart.", "search": "The learned potential PET-MAD began 18 scans and 40 guesses with the bonds half made, and refined the lowest, which it also tried at 24 other places. Another learned potential climbed from 32 copies of the lowest tops. DFT tried 3 of the lowest paths, and a lower one may exist. Moves between sites and conformers are taken to be faster than the step. One calculator jumped between all these structures, which is the likely cause of any warning on its trajectory's energy.", "known_errors": ["Against 15 barriers of small molecules on Ru, Rh, Ir and NiAl, derived from measurements (three are those of functionals that match molecular beams, one of them RPBE), the mean absolute error was 0.41 eV (46% of the mean size) in rev-vdW-DF2, 0.50 (55%) in r²SCAN+rVV10, 0.35 (39%) in optB88-vdW and 0.16 (18%) in RPBE. On average rev-vdW-DF2 put the 7 from the gas 0.56 eV (77%) too low, the 5 splittings on the surface 0.29 eV (31%) too low and the 3 recombinations 0.28 eV (22%) too high. In rev-vdW-DF2, 29 differences between them of over 0.2 eV (0.87 on average) were 58% off, and 86% had the right sign. So rev-vdW-DF2 missed our pass mark (0.2 eV and 25%, with differences under 50% off and 85% right in sign). RPBE met it. Trends between faces are barely tested. No measured case had a halogen, a precursor or a large ligand, or was on Mo or a silicide.", "A random 162 steps were searched again on PET-MAD alone, about three times as hard and from another seed. In rev-vdW-DF2 its top was over 0.1 eV lower (about 14% of a typical barrier) in 24, and that much higher in 11. Only 10 of the lower ones were converged saddles that lead to the products, and those were at most 0.5 eV lower.", "As a test of the program alone, VASP made r²SCAN+rVV10 single points on the same structures for 1099 steps of smaller fragments without spin. Its barriers differed from our DFT code's by a mean 0.004 eV (0.6% of their mean size), and by at most 0.03."], "outcome": "The top is a saddle that was converged on DFT's forces, with a negative curvature along its mode. DFT relaxations from its two sides gave the structures before and after it. Those could stop at 0.05 eV/Å, so either may be a shelf and no true minimum.", "top_above_the_reactants_eV": {"rev-vdW-DF2": 0.21, "r²SCAN+rVV10": 0.2, "optB88-vdW": 0.22, "RPBE": 0.47, "range": "0.27 eV, 98% of their mean size (0.02 eV without RPBE)"}, "reaction_energy_eV": {"rev-vdW-DF2": -0.09, "r²SCAN+rVV10": -0.12, "optB88-vdW": -0.05, "RPBE": 0.11, "range": "0.23 eV, of values near zero (0.07 eV without RPBE)", "signs": "differ, but only by RPBE's"}, "rates": {"about": "By transition-state theory, at kT/h over the highest in free energy of the top and the two sides, with no tunnelling, diffusion or count of equivalent paths. Where two fragments meet, a constant is per site, and is to be multiplied by both coverages. The adsorbate's atoms vibrate harmonically on a rigid slab, with imaginary modes and those under 50 cm⁻¹ raised to that, which understates the entropy of what is loosely bound.", "°C": [200, 300, 400], "forward": {"rev-vdW-DF2_zero_point_change_to_the_top_eV": -0.05, "rev-vdW-DF2_prefactor_over_the_top_at_300_°C_per_s": "2.1e+11", "log10_rate_constant_per_s": {"rev-vdW-DF2": [9.6, 9.9, 10.1], "r²SCAN+rVV10": [9.8, 10.0, 10.2], "optB88-vdW": [9.6, 9.8, 10.0], "RPBE": [6.9, 7.6, 8.1], "range": [2.9, 2.4, 2.1], "range_without_RPBE": [0.2, 0.2, 0.2]}}, "backward": {"rev-vdW-DF2_zero_point_change_to_the_top_eV": -0.06, "rev-vdW-DF2_prefactor_over_the_top_at_300_°C_per_s": "2.3e+12", "log10_rate_constant_per_s": {"rev-vdW-DF2": [9.8, 10.3, 10.6], "r²SCAN+rVV10": [9.6, 10.1, 10.5], "optB88-vdW": [10.2, 10.6, 10.8], "RPBE": [9.1, 9.7, 10.1], "range": [1.1, 0.9, 0.7], "range_without_RPBE": [0.6, 0.5, 0.3]}}}, "in_rev-vdW-DF2": {"apart": {"acac*": "C to 1 Rh (×3); O to 2 Rh; O to 1 Rh", "CH3OH*": "O to 1 Rh", "Hacac*": "C to 1 Rh (×3); O to 1 Rh (×2)", "CH3O*": "O to 3 Rh"}, "along_the_path": {"before": {"eV_against_the_top_on_the_structures_mesh": -0.45, "parting_O19–H20_Å": 1.0, "forming_O14–H20_Å": 1.65, "bonded": "C to 1 Rh (×3); O to 1 Rh (×3)"}, "top": {"eV_against_the_top_on_the_structures_mesh": 0.0, "parting_O19–H20_Å": 1.9, "forming_O14–H20_Å": 1.01, "bonded": "C to 1 Rh (×3); O to 1 Rh (×3)"}, "after": {"eV_against_the_top_on_the_structures_mesh": -0.01, "parting_O19–H20_Å": 2.24, "forming_O14–H20_Å": 1.01, "bonded": "C to 1 Rh (×3); O to 1 Rh (×3)"}}, "at_the_top": {"bonds_to_the_slab_Å": {"C5–Rh(s)": [2.19], "O6–Rh(s)": [2.06], "C7–Rh(s)": [2.18], "C9–Rh(s)": [2.15], "O14–Rh(s)": [2.29], "O19–Rh(s)": [2.0]}, "own_bonds_Å": {"C1–C5": 1.51, "C5–O6": 1.35, "C5–C7": 1.47, "C7–C9": 1.44, "C9–C10": 1.51, "C9–O14": 1.41, "C15–O19": 1.39}, "bader_charge_e": -0.78, "bader_charges_e": {"C1": 0.02, "C5": 0.55, "O6": -1.0, "C7": -0.08, "C9": 0.42, "C10": 0.03, "O14": -1.06, "C15": 0.54, "O19": -0.97}, "work_function_eV": {"clean": 5.43, "with_it": 4.46}, "d_band_centre_of_the_bonded_atoms_when_clean_eV": -1.77, "largest_move_of_a_slab_atom_Å": 0.17, "wavenumbers_cm-1": "52i 73 94 105 126 179 181 200 210 226 234 245 259 271 290 302 354 404 413 446 493 569 595 765 840 864 878 932 956 981 993 1003 1021 1083 1085 1107 1183 1213 1250 1339 1347 1352 1376 1389 1395 1397 1409 1418 1424 2519 2826 2870 2902 2910 2935 2980 3016 3021 3031 3082", "structure_Å": "C1 0.00 0.00 3.06; H2 0.43 0.06 4.08; H3 -1.01 0.44 3.08; H4 -0.07 -1.06 2.78; C5 0.91 0.74 2.10; O6 2.13 0.17 1.94; C7 0.90 2.21 2.16; H8 -0.02 2.65 2.55; C9 2.04 3.09 2.19; C10 1.93 4.42 2.89; H11 2.65 5.15 2.47; H12 0.91 4.84 2.79; H13 2.17 4.29 3.96; O14 3.38 2.67 2.22; C15 4.98 -0.68 2.68; H16 4.24 -1.36 2.16; H17 5.96 -1.21 2.67; H18 4.63 -0.57 3.72; O19 5.06 0.58 2.07; H20 3.53 1.68 2.27; Rh(s) 0.00 0.59 0.11; Rh(s) 2.69 0.53 -0.01; Rh(s) 1.33 2.98 0.16; Rh(s) 4.04 2.95 0.04; Rh(s) 5.40 0.59 0.10"}}, "notes_on_the_results": {"doubts": ["The minimum just before the top, with the reactants side by side, lies 0.21 eV below them apart, so the barrier from there is that much higher."]}, "run_times": ["a search for a fragment's poses with the learned potential PET-MAD (78 atoms): 331 s on 16 vCPUs (AMD EPYC).", "a search for a step's saddles with the learned potential PET-MAD (84 atoms): 1,498 s on 16 vCPUs (AMD EPYC).", "rev-vdW-DF2 search for a saddle and its ends in our DFT code, with the learned potential PET-MAD choosing the steps, 2 runs (84 atoms): 177 to 951 s each on 16 vCPUs (AMD EPYC).", "rev-vdW-DF2 relaxation of a slab in our DFT code (64 atoms): 27 s on 16 vCPUs (AMD EPYC).", "rev-vdW-DF2 single point on a slab in our DFT code, with a search for lower electronic states, 3 runs (64 to 84 atoms): 18 to 374 s each on 16 vCPUs (AMD EPYC).", "r²SCAN+rVV10 single point on a slab in our DFT code, with a search for lower electronic states, 2 runs (64 to 84 atoms): 101 to 200 s each on 16 vCPUs (AMD EPYC).", "optB88-vdW single point on a slab in our DFT code, with a search for lower electronic states, 2 runs (64 to 84 atoms): 40 to 78 s each on 16 vCPUs (AMD EPYC).", "RPBE single point on a slab in our DFT code, with a search for lower electronic states, 2 runs (64 to 84 atoms): 29 to 61 s each on 16 vCPUs (AMD EPYC).", "searches for saddles and their ends with a learned potential, and not DFT (84 atoms): 14 s on one shared H100.", "rev-vdW-DF2 force constants of an adsorbate by finite differences in our DFT code, 4 runs (84 atoms): 597 to 702 s each on 16 vCPUs (AMD EPYC)."]}